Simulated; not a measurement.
{"formula": "Rb2Co2O3", "space_group": "Pnma", "property": "electric field gradients and quadrupole couplings", "method": {"name": "r²SCAN+U (U = 2.3 eV on Co)", "program": "dft", "known_error": "In our tests on 74 crystals, none a known magnet or with a U, 83 quadrupole couplings lay typically 10% from the measured ones, but small ones can be far off, and in four salts with nearly degenerate d orbitals Fe's Mössbauer splittings were mostly 1.6 to 3 times too large."}, "notes": ["The gradients are for atoms at rest. Vzz is the tensor's principal value of largest size. A coupling is the size of eQVzz/h, for the isotope's tabulated quadrupole moment Q (Stone, IAEA, INDC(NDS)-0833, 2021). A site's number counts its element's sites in the structure's order.", "The gradients are those of the magnetic state, whose order, uneven filling of the orbitals or slight distortion can give a site a gradient or an asymmetry that the structure's symmetry forbids. Where it makes a site's atoms differ, the largest is given. An NQR line leaves out the hyperfine field of that order, which would split it.", "The remaining notes are on the crystal's structure and ground state.", "In our tests on oxides, the gap in r²SCAN with a U missed measured ones by 0.5 eV on average, and was about as often too wide as too narrow.", "r²SCAN+U can choose the wrong magnetic order, or give one to a crystal that really has none."], "caution": "Some of these results are doubtful; see the notes after them.", "values": {"sites": {"Rb1": {"Vzz_1e21_V_per_m2": -4.3, "asymmetry": 0.33, "isotope": "87Rb", "quadrupole_coupling_size_MHz": 13.9, "highest_NQR_line_MHz": 7.07}, "Rb2": {"Vzz_1e21_V_per_m2": -3.74, "asymmetry": 0.81, "isotope": "87Rb", "quadrupole_coupling_size_MHz": 12.1, "highest_NQR_line_MHz": 6.66}, "Co1": {"Vzz_1e21_V_per_m2": 6.54, "asymmetry": 0.7, "Vzz_axis": "along b", "isotope": "59Co", "quadrupole_coupling_size_MHz": 66.5, "highest_NQR_line_MHz": 13.5}, "Co2": {"Vzz_1e21_V_per_m2": -3.39, "asymmetry": 0.59, "Vzz_axis": "at 77° to its shortest bond (to O)", "isotope": "59Co", "quadrupole_coupling_size_MHz": 34.4, "highest_NQR_line_MHz": 7.11}, "O1": {"Vzz_1e21_V_per_m2": -2.3, "asymmetry": 0.86, "isotope": "17O", "quadrupole_coupling_size_MHz": 1.43, "highest_NQR_line_MHz": 0.386}, "O2": {"Vzz_1e21_V_per_m2": 4.92, "asymmetry": 0.36, "isotope": "17O", "quadrupole_coupling_size_MHz": 3.05, "highest_NQR_line_MHz": 0.892}}}, "structure": {"cell": {"a": 11.846, "b": 6.072, "c": 7.937}, "sites": [["Rb", "4c", 0.0607, 0.25, 0.1232], ["Rb", "4c", 0.38, 0.25, 0.9985], ["Co", "4c", 0.1473, 0.25, 0.7251], ["Co", "4c", 0.2674, 0.25, 0.4053], ["O", "4c", 0.1236, 0.25, 0.4862], ["O", "8d", 0.1448, -0.0103, 0.8385]], "relaxed_in": "r²SCAN+U (U = 2.3 eV on Co)", "starting_structure": "a measured one from the Crystallography Open Database"}, "ground_state": {"method": "r²SCAN+U", "program": "dft", "energy_above_hull_meV_per_atom": 17, "magnetic_order": "ferrimagnetic"}, "notes_on_the_results": {"notes": ["By Löwdin's projections, Co1's d orbitals hold 7.30 electrons, and dxy + dx²−y² − (dxz + dyz)/2 − dz² is +0.62, with z along the axis of Vzz; Co2's d orbitals hold 7.28 electrons, and dxy + dx²−y² − (dxz + dyz)/2 − dz² is −0.72, with z along the axis of Vzz. These counts move charge from anions to cations, so they compare only between sites with like neighbours, and to about 0.03 electron. A positive imbalance makes Vzz more positive, but uneven p orbitals, which aren't counted, often outweigh it.", "Where the asymmetry is near 1, Vzz's sign and axis say little.", "The remaining notes are on the crystal's structure and ground state.", "Learned potentials relaxed some other structures of this formula and put them higher, and DFT didn't calculate them, so one may still be lower.", "Its opposed Co moments are equal, as in an antiferromagnet, and it counts as ferrimagnetic only because no symmetry relates their sites.", "The electrons with a U may settle in several states, and this is the lowest that a search found in this cell."]}, "run_times": {"this_property": ["r²SCAN+U single point with electric field gradients (28 atoms, 72 k-points, spin-polarised): 39 s on 16 vCPUs (AMD EPYC).", "r²SCAN+U single point (28 atoms, 72 k-points, spin-polarised): 59 s on 16 vCPUs (AMD EPYC).", "Together these used 26 vCPU-minutes."]}}